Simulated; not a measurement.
{"formula": "MgGa2S4", "space_group": "C2/c", "property": "cell", "units": {"volume": "Å³ per atom", "a": "Å", "b": "Å", "c": "Å", "β": "degrees"}, "notes": ["A calculated cell leaves out zero-point and thermal expansion, unless its method names them.", "The starting structure is a calculated one from the Materials Project, with 42 atoms in the primitive cell.", "A method without structure_from relaxed the crystal itself. Its time sums all of its runs on this crystal, with any search of magnetic orders. A method with structure_from starts from that ground state, whose runs its time leaves out, and so does one with relaxed_again_from, which then relaxes the crystal by its own method. Runs on elements and free atoms, which many crystals share, are mostly left out too. Machines differ, so like runs' times can differ severalfold. K-points are counted before symmetry."], "calculated": {"the local density approximation": [{"method": "LDA", "program": "dft", "values": {"volume": 19.91, "a": 12.518, "b": 22.35, "c": 6.317, "β": 108.84}, "vCPU_hours": 0.7, "longest_run": "LDA single point with band energies (42 atoms, 12 k-points, bands at 58 k-points): 53 s on 16 vCPUs (AMD EPYC)"}], "GGAs": [{"method": "BLYP", "program": "dft", "values": {"volume": 22.99, "a": 13.282, "b": 23.242, "c": 6.582, "β": 108.14}, "vCPU_hours": 0.58, "longest_run": "BLYP single point (42 atoms, 45 k-points): 33 s on 16 vCPUs (AMD EPYC)"}, {"method": "PBE", "program": "dft", "values": {"volume": 21.79, "a": 13.042, "b": 22.859, "c": 6.467, "β": 108.34}, "vCPU_hours": 0.5, "longest_run": "PBE relaxation (42 atoms, 12 k-points, 8 steps): 47 s on 16 vCPUs (AMD EPYC)"}, {"method": "PBEsol", "program": "dft", "values": {"volume": 20.73, "a": 12.765, "b": 22.573, "c": 6.375, "β": 108.58}, "vCPU_hours": 0.59, "longest_run": "PBEsol single point with band energies (42 atoms, 12 k-points, bands at 58 k-points): 39 s on 16 vCPUs (AMD EPYC)"}, {"method": "revPBE", "program": "dft", "values": {"volume": 22.6, "a": 13.273, "b": 23.061, "c": 6.521, "β": 108.02}, "vCPU_hours": 0.49, "longest_run": "revPBE single point (42 atoms, 12 k-points, spin-polarised): 27 s on 16 vCPUs (AMD EPYC)"}, {"method": "RPBE", "program": "dft", "values": {"volume": 22.83, "a": 13.328, "b": 23.129, "c": 6.54, "β": 107.95}, "vCPU_hours": 0.99, "longest_run": "RPBE single point with band energies (42 atoms, 12 k-points, bands at 58 k-points): 84 s on 16 vCPUs (Intel Xeon)"}], "GGAs with dispersion forces": [{"method": "PBE+D3", "program": "dft", "values": {"volume": 20.58, "a": 12.662, "b": 22.556, "c": 6.391, "β": 108.73}, "vCPU_hours": 0.43, "longest_run": "PBE+D3 relaxation (42 atoms, 12 k-points, 6 steps): 26 s on 16 vCPUs (Intel Xeon)"}, {"method": "revPBE+D3", "program": "dft", "values": {"volume": 20.12, "a": 12.513, "b": 22.425, "c": 6.361, "β": 108.75}, "vCPU_hours": 0.42, "longest_run": "revPBE+D3 single point (42 atoms, 12 k-points, spin-polarised): 27 s on 16 vCPUs (AMD EPYC)"}], "meta-GGAs": [{"method": "r²SCAN", "program": "dft", "values": {"volume": 21.06, "a": 12.861, "b": 22.63, "c": 6.411, "β": 108.52}, "vCPU_hours": 0.44, "longest_run": "r²SCAN single point with band energies (42 atoms, 12 k-points, bands at 58 k-points): 37 s on 16 vCPUs (AMD EPYC)"}, {"method": "r²SCAN+D3", "program": "dft", "values": {"volume": 20.59, "a": 12.714, "b": 22.509, "c": 6.379, "β": 108.68}, "vCPU_hours": 0.46, "longest_run": "r²SCAN+D3 single point with band energies (42 atoms, 12 k-points, bands at 58 k-points): 34 s on 16 vCPUs (AMD EPYC)"}, {"method": "r²SCAN+D4", "program": "dft", "values": {"volume": 20.67, "a": 12.737, "b": 22.532, "c": 6.386, "β": 108.67}, "vCPU_hours": 0.58, "longest_run": "r²SCAN+D4 single point (42 atoms, 45 k-points): 48 s on 16 vCPUs (Intel Xeon)"}, {"method": "r²SCAN+rVV10", "program": "dft", "values": {"volume": 20.67, "a": 12.732, "b": 22.542, "c": 6.387, "β": 108.67}, "vCPU_hours": 0.42, "longest_run": "r²SCAN+rVV10 relaxation (42 atoms, 12 k-points, 5 steps): 30 s on 16 vCPUs (AMD EPYC)"}], "hybrid functionals": [{"method": "B3LYP", "program": "dft", "values": {"volume": 22.2, "a": 13.124, "b": 22.979, "c": 6.508, "β": 108.2}, "vCPU_hours": 1.9, "longest_run": "B3LYP relaxation (42 atoms, 9 k-points, 6 steps): 91 s on 32 vCPUs (AMD EPYC)"}, {"method": "HSE06", "program": "dft", "values": {"volume": 21.27, "a": 12.935, "b": 22.674, "c": 6.418, "β": 108.37}, "vCPU_hours": 1.6, "longest_run": "HSE06 relaxation (42 atoms, 9 k-points, 5 steps): 67 s on 32 vCPUs (AMD EPYC)"}, {"method": "HSE06+D3", "program": "dft", "values": {"volume": 20.06, "a": 12.55, "b": 22.36, "c": 6.341, "β": 108.76}, "vCPU_hours": 2.1, "longest_run": "HSE06+D3 relaxation (42 atoms, 9 k-points, 7 steps): 1.8 min on 32 vCPUs (Intel Xeon)"}, {"method": "HSEsol", "program": "dft", "values": {"volume": 20.56, "a": 12.741, "b": 22.48, "c": 6.36, "β": 108.55}, "vCPU_hours": 14, "longest_run": "HSEsol relaxation (42 atoms, 9 k-points, 5 steps): 15 min on 32 vCPUs (AMD EPYC)"}, {"method": "PBE0", "program": "dft", "values": {"volume": 21.22, "a": 12.923, "b": 22.659, "c": 6.413, "β": 108.37}, "vCPU_hours": 1.8, "longest_run": "PBE0 relaxation (42 atoms, 9 k-points, 5 steps): 80 s on 32 vCPUs (AMD EPYC)"}, {"method": "r²SCAN0", "program": "dft", "values": {"volume": 20.83, "a": 12.806, "b": 22.555, "c": 6.387, "β": 108.49}, "vCPU_hours": 2.5, "longest_run": "r²SCAN0 single point with band energies (42 atoms, 10 k-points, bands at 2 k-points): 2.4 min on 32 vCPUs (Intel Xeon)"}, {"method": "r²SCANh", "program": "dft", "values": {"volume": 20.97, "a": 12.842, "b": 22.598, "c": 6.4, "β": 108.51}, "vCPU_hours": 2.0, "longest_run": "r²SCAN single point with band energies (42 atoms, 12 k-points, bands at 58 k-points): 95 s on 16 vCPUs (Intel Xeon)"}]}}